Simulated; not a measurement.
{"formula": "Sc2MgHf", "space_group": "R-3m", "property": "plasma frequency and Fermi velocity", "method": {"name": "r²SCAN", "program": "The DFT code and BoltzTraP2 26.3.1", "known_error": "In our tests on 28 metals, its plasma frequencies missed the measured ones by 13% in the median and were mostly too high, most of all in the magnets Fe and FeSn, at 1.7 and 2.6 times the measured."}, "notes": ["BoltzTraP2 interpolated the bands from 728 irreducible k-points. The sums over the Fermi surface are at 300 K, without spin–orbit coupling. The plasma frequency is Drude's, unscreened. All electrons are taken to have one mean free path λ, which isn't calculated. Correlations that make electrons heavier are left out.", "These are the figures of the magnetic order that is given, and can change much with that order."], "caution": "The crystal's structure or ground state is in some doubt; see the notes after the results.", "structure": {"cell": {"a": 3.226, "c": 31.546}, "sites": [["Sc", "6c", 0, 0, 0.2473], ["Mg", "3a", 0, 0, 0], ["Hf", "3b", 0, 0, 0.5]], "relaxed_in": "r²SCAN", "starting_structure": "a calculated one from the Alexandria database"}, "values": {"plasma_frequency_eV": 2.22, "rms_fermi_velocity_1e5_m_per_s": 2.62, "resistivity_times_mean_free_path_1e-16_ohm_m2": 27.7, "lowest_plasma_frequency_eV": 0.56, "highest_plasma_frequency_eV": 2.69, "resistivity_times_mean_free_path_along_best_axis_1e-16_ohm_m2": 18.9, "resistivity_times_mean_free_path_along_worst_axis_1e-16_ohm_m2": 430}, "ground_state": {"method": "r²SCAN", "program": "dft", "energy_above_hull_meV_per_atom": 49, "magnetic_order": "antiferromagnetic", "kind_of_order_is_decided_in_this_method": false}, "notes_on_the_results": {"notes": ["The plasma frequency is 2.69 eV in the ab plane and 0.56 along c, with a root mean square of 2.22. On their own k-mesh, these sums have 0.65 states per eV and atom at the Fermi level.", "The resistivity times λ is 18.9 × 10⁻¹⁶ Ω m² in the ab plane and 430 along c, with a harmonic mean of 27.7.", "The remaining notes are on the crystal's structure and ground state.", "Another structure of this formula, one from OQMD in space group P4/mmm, lies 44 meV per atom below the crystal.", "The magnetic order is undecided, since the lowest states are too close to rank with confidence. DFT often gives a metal weak moments that the real one lacks, so this one's may not be real."]}, "run_times": {"this_property": ["r²SCAN single point with band energies, 7 runs (8 atoms, 1,323 k-points, spin-polarised): from 38 s (bands at 48 k-points) to 2.6 min (bands at 320 k-points) on 16 vCPUs, summing to 8.8 min.", "BoltzTraP2, band interpolation and Boltzmann transport, 4 runs (8 atoms, 18 bands): from 6 s (48 irreducible k-points) to 14 s (728 irreducible k-points) on 4 vCPUs (AMD EPYC), summing to 35 s.", "Together these used 2.4 vCPU-hours."]}}